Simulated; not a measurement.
{"formula": "FeNb4Te4", "space_group": "Pbam", "property": "band gap", "method": {"name": "HSE06, without phonons or spin–orbit coupling", "program": "dft", "known_error": "In our tests HSE06 left no gap in two magnets that are measured to have one of about 1 eV or more."}, "notes": ["The calculation keeps the crystal's symmetry, so it could miss a gap that needs orbitals or charges to order, or atoms to pair.", "The remaining notes are on the crystal's structure and ground state.", "r²SCAN+rVV10 can give a metal moments that are too large, or that the real one lacks, and can choose the wrong order."], "caution": "Some of these results are doubtful; see the notes after them.", "values": {"band_gap_eV": 0.0}, "structure": {"cell": {"a": 10.615, "b": 18.381, "c": 4.803}, "sites": [["Fe", "4e", 0, 0, 0.25], ["Nb", "4g", 0.1046, 0.1117, 0], ["Nb", "4g", 0.1953, 0.939, 0], ["Nb", "4h", 0.0646, 0.8784, 0.5], ["Nb", "4h", 0.2127, 0.036, 0.5], ["Te", "4g", 0.1054, 0.7932, 0], ["Te", "4g", 0.142, 0.5628, 0], ["Te", "4h", 0.1682, 0.3972, 0.5], ["Te", "4h", 0.1755, 0.1884, 0.5]], "relaxed_in": "r²SCAN+rVV10", "starting_structure": "a calculated one from the Materials Project"}, "ground_state": {"method": "r²SCAN+rVV10", "program": "dft", "energy_above_hull_meV_per_atom": 0, "band_gap_eV": 0.0, "band_gap_with_spin_orbit_eV": 0.0, "magnetic_order": "ferromagnetic", "kind_of_order_is_decided_in_this_method": false}, "notes_on_the_results": {"notes": ["It isn't counted as a half-metal in HSE06: the minority spin has a gap of 0.09 eV, but the Fermi level lies at or beyond its upper edge.", "The moments change markedly in HSE06: one on Fe is 2.71 μB, against 1.80 μB in r²SCAN+rVV10.", "The remaining notes are on the crystal's structure and ground state.", "The magnetic order is undecided, since the lowest states are too close to rank with confidence."]}, "run_times": {"this_property": ["HSE06 single point with band energies, 2 runs (36 atoms, 6 k-points, bands at 11 k-points, spin-polarised): 3.3 to 4.5 min each on 32 vCPUs (AMD EPYC).", "PBEsol+U single point, 4 runs (36 atoms, 4 k-points, spin-polarised): 25 to 59 s each on 4 vCPUs (AMD EPYC), summing to 3.0 min.", "PBEsol+U search for the lowest filling of the orbitals (36 atoms, 4 k-points, spin-polarised, light settings): 10 min on 16 vCPUs (AMD EPYC).", "PBEsol+U single point, with its SCF unconverged, 2 runs (36 atoms, 4 k-points, spin-polarised): 9.3 to 15 min each on 4 vCPUs (AMD EPYC).", "PBEsol+U single point (36 atoms, 4 k-points, spin-polarised): 4.1 min on 16 vCPUs (AMD EPYC).", "PBEsol+U single point, 2 runs (36 atoms, 4 k-points, spin-polarised): 3.7 to 4.0 min each on 4 vCPUs (AMD EPYC).", "Together these used 10 vCPU-hours."]}}